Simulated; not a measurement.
{"formula": "Ba2ThZrS6", "space_group": "P2_1/c", "property": "orbital make-up of the electronic states", "method": {"name": "r²SCAN+rVV10, with Löwdin's projections of the states", "program": "our DFT code", "known_error": "In our tests on 61 crystals, our DFT code and VASP agreed within 0.05 eV on a centre and 1 point on a share nine times in ten, but another choice of orbitals often changes a share by 10 to 60% of itself, and typically moves a centre by 0.1 eV, or by 0.3 for an early metal's d and 0.7 for a metal's p."}, "notes": ["Our DFT code projects the states on free atoms' orbitals, made orthogonal by Löwdin's method, and our own script averages over energy, so counts and shares are approximate.", "A shell's centre is the mean energy of the middle 80% of its filled states, over all its element's atoms, and its marks are the means around their 10% and 90% points. Its count includes its share of the bonds, so a formally empty shell has one too.", "Energies are from the valence-band top, and states are counted down to −12 eV, or −17 for Ba 5p, Th 6d, Zr 4d and S 3p. A shell may have gaps between its marks, so its centre is a mean and needn't be a level. Weight in a distant band can pull a mark far out, and the centre too.", "The shares of the highest filled and the lowest empty state are means over any states that are degenerate with them. Those within 0.3 eV can differ, since a flatter band nearby can outweigh that state.", "In reality the 5f states of Th are much changed by spin–orbit coupling and by correlation, which are left out, so their figures are only a rough guide.", "The rest of the states lies in shells that aren't named, such as most elements' outer s, or in no orbital, as between the atoms. Most metals' empty p shells aren't projected on, so their neighbours' counts and shares take in part of that weight.", "The empty d shell of Ba is projected on for the shares, and not for the counts.", "The d shells of Ba and Th are wide enough to take in part of the neighbours' states, so their weight in the filled states can be too high.", "The f shell of Th is empty in the free atom, so its count is mixed in from other states, and its weight in the filled states depends much on the projection.", "r²SCAN puts the empty f levels of Th too low, so their share of the lowest empty states can be too high.", "These states are calculated without spin–orbit coupling, which would split Ba 5p, Th 5f and Th 6d.", "The remaining notes are on the crystal's structure and ground state.", "The gap in r²SCAN+rVV10 is typically 20 to 30% too narrow, by our tests."], "structure": {"cell": {"a": 7.156, "b": 7.404, "c": 12.491, "beta": 124.58}, "sites": [["Ba", "4e", 0.2669, 0.0613, 0.7506], ["Th", "2a", 0, 0, 0], ["Zr", "2d", 0.5, 0, 0.5], ["S", "4e", 0.1764, 0.0169, 0.2597], ["S", "4e", 0.2541, 0.6944, 0.0433], ["S", "4e", 0.3525, 0.2118, 0.0441]], "relaxed_in": "r²SCAN+rVV10", "starting_structure": "a calculated one from the Alexandria database"}, "values": {"filled_shells": {"Ba 5p": {"electrons_per_atom": 6.0, "centre_eV": -11.73, "lower_mark_eV": -12.3, "upper_mark_eV": -10.7}, "Th 6d": {"electrons_per_atom": 2.4, "centre_eV": null, "lower_mark_eV": null, "upper_mark_eV": -0.9}, "Th 5f": {"electrons_per_atom": 0.7, "centre_eV": -1.0, "lower_mark_eV": -4.2, "upper_mark_eV": -0.3}, "Zr 4d": {"electrons_per_atom": 2.6, "centre_eV": null, "lower_mark_eV": null, "upper_mark_eV": -1.4}, "S 3p": {"electrons_per_atom": 4.9, "centre_eV": -1.46, "lower_mark_eV": -2.9, "upper_mark_eV": -0.3}}, "shares_within_0.3_eV_of_the_valence_band_top_percent": {"S 3p": 90, "Ba 5d": 4, "Th 5f": 2, "Th 6d": 1, "Zr 4d": 1, "the rest": 3}, "shares_within_0.3_eV_of_the_conduction_band_bottom_percent": {"Zr 4d": 59, "Th 6d": 23, "S 3p": 5, "Ba 5d": 5, "Th 5f": 3, "the rest": 5}, "shares_of_the_highest_filled_state_percent": {"S 3p": 93, "Ba 5d": 3, "Th 5f": 1, "the rest": 2}, "shares_of_the_lowest_empty_state_percent": {"Zr 4d": 58, "Th 6d": 29, "Ba 5d": 6, "S 3p": 4, "the rest": 4}}, "ground_state": {"method": "r²SCAN+rVV10", "program": "our DFT code", "energy_above_hull_meV_per_atom": 35, "magnetic_order": "none"}, "notes_on_the_results": {"notes": ["Part of Th 6d lies far down, among the s bands, which pull its lower mark down to −11.4 eV, and can pull its centre too, which comes out at −3.49 eV, so neither is given as a value.", "Part of Zr 4d lies far down, among the s bands, which pull its lower mark down to −9.6 eV, and can pull its centre too, which comes out at −2.88 eV, so neither is given as a value.", "The highest energy at which Ba 5p holds most of the states is −11.50 eV, with no empty range between that and the next filled states."]}, "run_times": {"this_property": ["Our DFT code, r²SCAN+rVV10 single point with density of states, 2 runs (20 atoms, 48 k-points, 384-point k-mesh for the density of states): 82 s to 1.9 min each on 16 vCPUs (Intel Xeon).", "Of these, the runs added for the analysis of the shells (methods run: r²SCAN+rVV10) used 30 vCPU-minutes.", "Of these, the runs added for the analysis of the band edges (methods run: r²SCAN+rVV10) used 22 vCPU-minutes.", "A calculation may also rest on runs that weren't added for it."]}}